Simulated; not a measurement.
{"formula": "C11H18O4", "space_group": "P-1", "property": "refractive index and optical absorption", "method": {"name": "r²SCAN+rVV10 by independent particles, moved to HSE06's gap, without excitons, local fields, phonons or spin–orbit coupling", "program": "dft", "known_error": "In our tests on three crystals of molecules or rare-gas atoms the refractive index was 6 to 9% too high, partly because their relaxed cells are denser than the measured ones."}, "notes": ["The onsets rest on HSE06's gap, which is too narrow in such crystals, and leave out excitons, which lower a real edge and so take back much of that error, or reverse it. In our two tests, that gap lay 0.3 and 0.4 eV above the measured edge of absorption.", "Coordinates of k are in the reciprocal axes of the conventional cell.", "The remaining notes are on the crystal's structure and ground state.", "In a crystal of molecules, the gap in r²SCAN+rVV10 was typically 35 to 45% narrower than by G₀W₀ in our tests."], "structure": {"cell": {"a": 6.827, "b": 6.945, "c": 11.881, "alpha": 105.92, "beta": 98.03, "gamma": 97.56}, "sites": [["C", "2i", 0.0442, 0.231, 0.397], ["C", "2i", 0.0726, 0.6081, 0.2147], ["C", "2i", 0.1553, 0.9052, 0.6249], ["C", "2i", 0.173, 0.6342, 0.114], ["C", "2i", 0.2213, 0.5985, 0.3219], ["C", "2i", 0.2353, 0.2833, 0.0766], ["C", "2i", 0.2816, 0.3893, 0.3041], ["C", "2i", 0.2933, 0.1452, 0.9689], ["C", "2i", 0.369, 0.2964, 0.194], ["C", "2i", 0.4, 0.7736, 0.3593], ["C", "2i", 0.4135, 0.605, 0.7972], ["H", "2i", -0.001, 0.7389, 0.2418], ["H", "2i", 0.0432, 0.5284, 0.8165], ["H", "2i", 0.0783, 0.2317, 0.0791], ["H", "2i", 0.1387, 0.0314, 0.5881], ["H", "2i", 0.137, 0.616, 0.3949], ["H", "2i", 0.1823, 0.1325, 0.8906], ["H", "2i", 0.2211, 0.9634, 0.7191], ["H", "2i", 0.2564, 0.818, 0.5775], ["H", "2i", 0.2923, -0.0054, 0.9799], ["H", "2i", 0.328, 0.569, 0.7069], ["H", "2i", 0.3664, 0.1373, 0.192], ["H", "2i", 0.3481, 0.9188, 0.3875], ["H", "2i", 0.3406, 0.708, 0.8578], ["H", "2i", 0.3857, 0.3931, 0.3838], ["H", "2i", 0.4034, 0.4651, 0.8226], ["H", "2i", 0.4423, 0.2054, 0.9567], ["H", "2i", 0.4803, 0.7784, 0.2867], ["H", "2i", 0.5082, 0.7617, 0.433], ["O", "2i", 0.0979, 0.247, 0.2953], ["O", "2i", 0.1455, 0.3164, 0.4952], ["O", "2i", 0.1908, 0.7908, 0.0866], ["O", "2i", 0.2509, 0.4804, 0.0527]], "relaxed_in": "r²SCAN+rVV10", "starting_structure": "a measured one from the Crystallography Open Database"}, "values": {"refractive_index_at_long_wavelengths": 1.58, "electronic_permittivity": 2.5, "refractive_index_at_589_nm": 1.59, "refractive_index_at_589_nm_by_polarisation": {"at 13° from a": 1.56, "at 53° from b": 1.59, "at 37° from c": 1.62}, "birefringence_at_long_wavelengths": 0.054, "birefringence_at_589_nm": 0.057, "abbe_number": 69, "onset_of_direct_absorption_at_1_per_μm_eV": 7.05, "onset_above_band_gap_eV": 0.45, "onset_of_direct_absorption_at_10_per_μm_eV": 7.51, "direct_absorption_at_589_nm_per_μm": 0, "efficiency_of_an_ideal_solar_cell_0.5_μm_thick_by_direct_absorption_percent": 0.0}, "ground_state": {"method": "r²SCAN+rVV10", "program": "dft", "energy_above_hull_meV_per_atom": 125, "magnetic_order": "none"}, "notes_on_the_results": {"notes": ["Every transition is moved up by 1.34 eV, which makes the least direct gap 6.60 eV, as in HSE06. That is also its band gap.", "The transition across r²SCAN+rVV10's least direct gap, at the zone-boundary point k = (0, 0.5, 0), is weak: its Kane energy 2|p|²/m is 0.03 eV, as a mean over polarisations. That is summed over the 2 transitions within about 0.03 eV of the lowest. The first transition at that point whose mean Kane energy is 1 eV or more lies 0.99 eV higher.", "Direct absorption that is under 1 per μm, but can still matter in a thick piece, begins at the least direct gap of 6.60 eV.", "Some polarisation reaches 1 per μm at 6.61 eV, and at 7.37 eV all of them do, a spread of 0.76 eV. The first polarisation lies at 5° from c and the last at 51° from b, 55° apart. In between, the strongest absorption falls back to 0.86 per μm, at 6.80 eV.", "Up to 14 eV, the mean ε₂, smoothed by 0.1 eV, has peaks of 1.6 at 7.7 eV and 0.94 at 8.5 eV.", "The remaining notes are on the crystal's structure and ground state.", "Its volume ends 6% smaller than in the measured structure from which it began. The calculation leaves out thermal and zero-point expansion."]}, "run_times": {"this_property": ["HSE06 single point with band energies (66 atoms, 12 k-points, bands at 6 k-points): 28 s on 16 vCPUs (Intel Xeon).", "r²SCAN+rVV10 single point with independent-particle optics (66 atoms, 36 k-points, 227 bands, k·p interpolation between the k-points): 69 s on 16 vCPUs (Intel Xeon).", "r²SCAN+rVV10 single point with independent-particle optics (66 atoms, 36 k-points, 1 k-point for the optics, 99 empty bands): 52 s on 16 vCPUs (Intel Xeon).", "Together these used 40 vCPU-minutes."]}}